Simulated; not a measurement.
{"title": "BCl₃(g) → BCl₂* + Cl*, at the two atoms of one dimer (bare Si and bare Si) on otherwise Cl-covered Si(001)-2×1", "sort": "dissociative adsorption", "process": "epitaxy on Si from the vapour, or its doping, pretreatment or contamination", "equation": "BCl₃(g) → BCl₂* + Cl*", "surface": "Cl-covered Si(001)-2×1: rows of dimers, eight to a cell. Each dangling bond bears Cl, except at the reacting site. The site is the two atoms of one dimer (Si and Si), which are bare. What it costs to uncover a site isn't counted. In the equation, * marks a group on the surface.", "molecules": ["boron trichloride"], "series": [{"series": "dissociative adsorption, as the cover of the other sites changes (reaction: BCl₃(g) → BCl₂* + Cl*; crystal: Si; face: (001)-2×1; at the two atoms of one dimer (bare Si and bare Si))", "what_changes": "the cover of the other sites", "here": "Cl"}, {"series": "dissociative adsorption, as the reaction changes (crystal: Si; face: (001)-2×1; cover of the other sites: Cl; at the two atoms of one dimer (bare Si and bare Si))", "what_changes": "the reaction", "here": "BCl₃(g) → BCl₂* + Cl*"}, {"series": "dissociative adsorption, as the crystal changes (reaction: BCl₃(g) → BCl₂* + Cl*; face: (001)-2×1; cover of the other sites: Cl; site: the two atoms of one dimer)", "what_changes": "the crystal", "here": "Si, at the two atoms of one dimer (bare Si and bare Si)"}], "method": {"slab": "The slab has 7 atomic layers, and was built at the bulk's r²SCAN+rVV10 lattice constants. Its lowest two layers are held, as is the underside's ending of H. The top's reconstruction and cover were chosen, and weren't tested against others. For this record DFT relaxed all but the 64 held atoms of the slab's 158 (Si₁₁₂H₃₂Cl₁₄), in a periodic cell of 15.37 by 15.37 Å at 90° (2.36 nm²) that is 25 Å high. Any DFT that went into making the slab beforehand, as for its lattice constants, was done in our DFT code, another plane-wave PAW code.", "dft": "Plane-wave PAW DFT in VASP 6.6.1, with a cutoff of 500 eV, the single k-point (0.25, 0.25), Gaussian smearing of 0.02 eV and a dipole correction. Each gas is one molecule in a box, at the same cutoff. The PAW datasets are VASP's B_GW, Cl_h, H_GW and Si, whose projectors are applied in real space on slabs. Structures were converged on r²SCAN+rVV10's own forces, to 0.03 eV/Å unless a doubt says otherwise, by our optimiser, in which a learned potential only chooses the next point. Each energy is then a single point from a fresh start, with its total moment held at a whole number. Where a closed shell on a slab had orbitals that polarise easily, or a narrow gap, a start with opposed moments was tried too, and a triplet if that won, if the gap was narrow or, in r²SCAN+rVV10, if one atom had filled and empty levels close together. A molecule with a small gap was tried at other total moments. Other methods began from r²SCAN+rVV10's moments, and on a slab kept an open shell's total. The lowest state is given, and that search can miss a lower one. The values in HSE06-D3(BJ), rev-vdW-DF2 and RPBE are such single points on r²SCAN+rVV10's structures, and not those methods' own minima or saddles. RPBE has no dispersion term, so can put a state that dispersion binds, as it does a large adsorbed molecule, far too high. Short launches in RPBE start each run, seed its spins, and print the charges of r²SCAN+rVV10's orbitals, which they then hold still. Their energies and forces, of which VASP can warn, aren't used.", "search": "Paths were searched with the potential PET-MAD (PET-MAD-S 1.6, learned from r²SCAN without spin), with D3(BJ) added. From 2 choices of reacting atoms it relaxed 98 poses with the bonds half made, tried to climb from 4 of them to saddles, and drove the bonds from 26 other starts, and found 3 paths, repeats included. One of the lowest paths was then tried in DFT. Each saddle has a negative curvature in DFT, and was followed down on both sides. A lower path, or another reaction altogether, may exist. Any barrier between the gas and the path's start wasn't searched for in DFT.", "clusters": "A value “on a cluster” is the slab's in HSE06-D3(BJ), plus the named method's less HSE06-D3(BJ)'s on H12BCl3Si9, which is cut from each structure around the reacting atoms, with H on its 12 cut bonds. A gas is its own cluster. Those runs are PySCF's, all-electron and scalar-relativistic (X2C), with density fitting and no counterpoise correction. The functionals are in x2c-TZVPPall with added diffuse functions, and the VV10 and rVV10 terms are evaluated on densities that were converged without them. Whatever the cluster leaves out, such as most of a molecule's binding by dispersion, stays the hybrid's. As a test of the cut, the change from r²SCAN+rVV10 to HSE06-D3(BJ) in the barrier differs by 0.00 eV between cluster and slab, or 2% of that value. In six other cases, ωB97M-V's values on a cluster lay a mean 0.07 eV (6%) from its values on the whole slab in our DFT code, mostly binding more, and 0.19 eV (25%) for one adsorption.", "zero_point_terms": "They are harmonic, from the vibrations of 10 atoms at and around the reacting bonds, with all the others held. Each is for r²SCAN+rVV10's own states, and needn't suit a method whose value is between others. DFT's are from central differences of 0.03 Å, which soften the turning of an X–H, so that a free H₂'s or HF's reads up to about 200i cm⁻¹. "}, "known_errors": ["This sort of step missed our check against measurements. Against 3 measured activation energies of hydrides' and HCl's sticking on Si(001) and Ge(001), with zero-point terms added and the lowest of our mechanisms for each, r²SCAN+rVV10 was off by 0.33 eV on average (98% of their mean size), and too low in each. On the same structures the error was 0.26 eV (77%) in HSE06-D3(BJ), 0.21 eV (62%) in rev-vdW-DF2, 0.19 eV (57%) in RPBE. An apparent activation energy of sticking is only a rough measure of the saddle's energy from the gas. These checks, and any counts of repeated searches, are from calculations in our DFT code, another code. On our DFT code's structures for 81 cases, VASP's barriers and energies differed from that code's by a mean 0.016 eV in r²SCAN+rVV10 (1.4% of their mean size), by 0.009 eV or less in HSE06-D3(BJ) and RPBE (under 1%), and by 0.031 eV in rev-vdW-DF2 (3%). In the 38 quickest of 64 cases that were repeated whole, r²SCAN+rVV10's values differed by a median 0.013 eV (1%). But three of those searches ended with another path or site, and had values up to fourfold, or 1.5 eV, apart.", "In 94 random steps of this kind, a second search with two to four times the tries found a path more than 0.1 eV lower, or one with no barrier, in 6, where barriers averaged 1.0 eV. Six slower ones hadn't ended, and neither search can find a mechanism that wasn't among its routes.", "In our DFT code, a finer k-mesh moved barriers and reaction energies by under 0.01 eV on average (under 1%), and by 0.17 eV at most.", "Energies are electronic ones, extrapolated to no smearing, with no zero-point, thermal or entropy terms and no spin–orbit coupling. They hold for this slab and coverage, and the slab's size wasn't varied for this case."], "doubts": ["Some of these results are doubtful; see the notes after them."], "reacting_bonds": {"site_and_mechanism": "BCl₂ goes to a surface Si atom and Cl to the other", "bonds_to_form": ["B159–Si12", "Cl160–Si11"], "bonds_to_break": ["B159–Cl160"]}, "outcome": "One saddle was found on the path.", "values": [{"quantity": "barrier", "definition": "The energy of the saddle less that of the path's start.", "eV": {"r²SCAN+rVV10": 0.12, "HSE06-D3(BJ)": 0.09, "rev-vdW-DF2": 0.09, "RPBE": 0.48, "ωB97M-V on a cluster": 0.18}, "agreement": "The slab's 3 methods with dispersion span 0.03 eV, or 25% of r²SCAN+rVV10's value.", "zero_point_term_to_add_eV": {"r²SCAN+rVV10": -0.02}}, {"quantity": "saddle's energy from the gas", "definition": "The energy of the saddle less that of the reactants apart. It's negative where the saddle lies below the gas's level.", "eV": {"r²SCAN+rVV10": -0.2, "HSE06-D3(BJ)": -0.32, "rev-vdW-DF2": -0.23, "RPBE": 0.67, "ωB97M-V on a cluster": -0.19}, "agreement": "The slab's 3 methods with dispersion agree on the sign, and span 0.12 eV, or 60% of r²SCAN+rVV10's value. RPBE, without dispersion, has the opposite sign to r²SCAN+rVV10.", "zero_point_term_to_add_eV": {"r²SCAN+rVV10": -0.01}}, {"quantity": "reverse barrier", "definition": "The energy of the saddle less that of the path's end.", "eV": {"r²SCAN+rVV10": 2.08, "HSE06-D3(BJ)": 2.03, "rev-vdW-DF2": 1.85, "RPBE": 1.74, "ωB97M-V on a cluster": 2.14}, "agreement": "The slab's 3 methods with dispersion span 0.23 eV, or 11% of r²SCAN+rVV10's value.", "zero_point_term_to_add_eV": {"r²SCAN+rVV10": -0.05}}, {"quantity": "largest rise", "definition": "Each method's own largest rise from one state to a later one, between the reactants and the products, among the states that it calculated. In r²SCAN+rVV10 it's from the path's start to the saddle.", "eV": {"r²SCAN+rVV10": 0.12, "HSE06-D3(BJ)": 0.09, "rev-vdW-DF2": 0.09, "RPBE": 0.67, "ωB97M-V on a cluster": 0.18}, "agreement": "The slab's 3 methods with dispersion span 0.03 eV, or 25% of r²SCAN+rVV10's value.", "zero_point_term_to_add_eV": {"r²SCAN+rVV10": -0.02}}, {"quantity": "adsorption energy", "definition": "The energy of the path's start less that of the reactants apart. It's negative where the gas binds, before it reacts. Only places near the reacting sites were searched.", "eV": {"r²SCAN+rVV10": -0.32, "HSE06-D3(BJ)": -0.41, "rev-vdW-DF2": -0.32, "RPBE": 0.2, "ωB97M-V on a cluster": -0.37}, "agreement": "The slab's 3 methods with dispersion agree on the sign, and span 0.09 eV, or 28% of r²SCAN+rVV10's value. RPBE, without dispersion, has the opposite sign to r²SCAN+rVV10.", "zero_point_term_to_add_eV": {"r²SCAN+rVV10": 0.01}}, {"quantity": "reaction energy", "definition": "The energy of the path's end less that of the reactants apart. It's negative where the step releases energy. The product is the minimum in which this path ends, and may not be the lowest.", "eV": {"r²SCAN+rVV10": -2.28, "HSE06-D3(BJ)": -2.35, "rev-vdW-DF2": -2.08, "RPBE": -1.06, "ωB97M-V on a cluster": -2.33}, "agreement": "The slab's 3 methods with dispersion agree on the sign, and span 0.27 eV, or 12% of r²SCAN+rVV10's value. RPBE, without dispersion, has the same sign as r²SCAN+rVV10.", "zero_point_term_to_add_eV": {"r²SCAN+rVV10": 0.04}}], "rate_constants": {"about": "log₁₀ of rates in s⁻¹ over one saddle at one site, by harmonic transition-state theory. Each takes its method's energies, and r²SCAN+rVV10's quantum vibrations of the atoms that the zero-point terms cover, with those under 50 cm⁻¹ raised to that. The spread is that of the methods with dispersion. It isn't the whole error, since tunnelling, other paths, anharmonic motion and the other atoms' entropy are left out. None is given where a barrier is too low for the theory, or from a molecule that the method binds by under 3kT. They haven't been checked against measurements, and aren't rates of growth or etching.", "tables": [{"of": "From the gas over the saddle. It's for a free site and an ideal gas at 1 Torr, and holds while adsorbed molecules mostly desorb again. None is given where they would mostly fill the site.", "rates": [{"celsius": 400, "log10_per_second": {"r²SCAN+rVV10": 2.8, "HSE06-D3(BJ)": 3.7, "rev-vdW-DF2": 3.0, "RPBE": -3.7, "ωB97M-V on a cluster": 2.8}, "spread_in_decades": 0.9}, {"celsius": 600, "log10_per_second": {"r²SCAN+rVV10": 2.7, "HSE06-D3(BJ)": 3.4, "rev-vdW-DF2": 2.8, "RPBE": -2.4, "ωB97M-V on a cluster": 2.6}, "spread_in_decades": 0.8}, {"celsius": 800, "log10_per_second": {"r²SCAN+rVV10": 2.6, "HSE06-D3(BJ)": 3.2, "rev-vdW-DF2": 2.8, "RPBE": -1.5, "ωB97M-V on a cluster": 2.6}, "spread_in_decades": 0.6}, {"celsius": 1000, "log10_per_second": {"r²SCAN+rVV10": 2.6, "HSE06-D3(BJ)": 3.1, "rev-vdW-DF2": 2.7, "RPBE": -0.8, "ωB97M-V on a cluster": 2.6}, "spread_in_decades": 0.5}]}, {"of": "From the path's start over the saddle. The molecule can desorb instead, so this doesn't rank gases by how readily they react.", "rates": [{"celsius": 400, "log10_per_second": {"r²SCAN+rVV10": 11.1, "HSE06-D3(BJ)": 11.4, "rev-vdW-DF2": 11.3, "RPBE": null, "ωB97M-V on a cluster": 10.7}, "spread_in_decades": 0.7}, {"celsius": 600, "log10_per_second": {"r²SCAN+rVV10": 11.3, "HSE06-D3(BJ)": 11.5, "rev-vdW-DF2": 11.5, "RPBE": null, "ωB97M-V on a cluster": 11.0}, "spread_in_decades": 0.5}, {"celsius": 800, "log10_per_second": {"r²SCAN+rVV10": 11.5, "HSE06-D3(BJ)": 11.6, "rev-vdW-DF2": 11.6, "RPBE": null, "ωB97M-V on a cluster": 11.2}, "spread_in_decades": 0.4}, {"celsius": 1000, "log10_per_second": {"r²SCAN+rVV10": null, "HSE06-D3(BJ)": 11.7, "rev-vdW-DF2": null, "RPBE": null, "ωB97M-V on a cluster": 11.3}}]}, {"of": "Backwards from the path's end over the saddle.", "rates": [{"celsius": 400, "log10_per_second": {"r²SCAN+rVV10": -2.0, "HSE06-D3(BJ)": -1.7, "rev-vdW-DF2": -0.3, "RPBE": 0.6, "ωB97M-V on a cluster": -2.5}, "spread_in_decades": 2.2}, {"celsius": 600, "log10_per_second": {"r²SCAN+rVV10": 1.5, "HSE06-D3(BJ)": 1.8, "rev-vdW-DF2": 2.8, "RPBE": 3.5, "ωB97M-V on a cluster": 1.2}, "spread_in_decades": 1.6}, {"celsius": 800, "log10_per_second": {"r²SCAN+rVV10": 3.7, "HSE06-D3(BJ)": 4.0, "rev-vdW-DF2": 4.8, "RPBE": 5.4, "ωB97M-V on a cluster": 3.5}, "spread_in_decades": 1.3}, {"celsius": 1000, "log10_per_second": {"r²SCAN+rVV10": 5.3, "HSE06-D3(BJ)": 5.5, "rev-vdW-DF2": 6.2, "RPBE": 6.6, "ωB97M-V on a cluster": 5.1}, "spread_in_decades": 1.1}]}]}, "notes": ["HSE06-D3(BJ)'s exact exchange is on VASP's coarser grid (PRECFOCK = Fast). "], "states": {"about": "All of these are r²SCAN+rVV10's, unless a key names another method. An atom's number is its place in the cell, and a bonded neighbour is any atom within about 1.3 times the sum of the covalent radii, which at a saddle can be a mere contact. Energies count from the surface before the step, with any arriving gas far away. An imaginary wavenumber is from DFT's curvature along a direction that the optimiser's model gave, so its size is roughly a lower limit. A slab's gap and edges are those of the whole thin slab at its k-points, surface states and underside included, so they aren't the material's own. Those points omit Γ, so they can overstate even the slab's gap, and serve only to compare states. Where a molecule has no bound empty level, its LUMO is a state of its box. The dipole is the whole cell's, and is positive where its positive end is on top. Bader's charges are left out where their basins were doubtful, and on a slab with covalent bonds between like atoms, where their signs can mislead. Hirshfeld's are on another scale, and are usually several times smaller. ", "in_order": [{"state": "the surface before the step", "is": "a minimum", "bonded_neighbours_Å": {"Si11": "Si12 2.30, Si27 2.38, Si23 2.38", "Si12": "Si11 2.30, Si28 2.33, Si24 2.33"}, "hirshfeld_charges_e": {"Si11": -0.05, "Si12": 0.11}, "gap_eV": {"r²SCAN+rVV10": 1.16, "HSE06-D3(BJ)": 1.56}, "band_edges_from_the_vacuum_eV": {"r²SCAN+rVV10": {"highest_filled": -6.06, "lowest_empty": -4.9}, "HSE06-D3(BJ)": {"highest_filled": -6.32, "lowest_empty": -4.76}}, "dipole_e_Å": -1.1}, {"state": "the arriving gas", "is": "a molecule of BCl₃", "lengths_Å": {"B159–Cl160": 1.74}, "bonded_neighbours_Å": {"B159": "Cl161 1.74, Cl160 1.74, Cl162 1.74", "Cl160": "B159 1.74"}, "hirshfeld_charges_e": {"B159": 0.16, "Cl160": -0.05}, "homo_lumo_gap_eV": {"r²SCAN+rVV10": 5.67, "HSE06-D3(BJ)": 6.54}}, {"state": "the path's start", "is": "a minimum", "energy_eV": -0.32, "lengths_Å": {"B159–Si12": 3.76, "Cl160–Si11": 4.43, "B159–Cl160": 1.74}, "bonded_neighbours_Å": {"Si11": "Si12 2.30, Si27 2.33, Si23 2.33", "Si12": "Si11 2.30, Si28 2.38, Si24 2.38", "B159": "Cl162 1.74, Cl161 1.74, Cl160 1.74", "Cl160": "B159 1.74"}, "hirshfeld_charges_e": {"Si11": 0.11, "Si12": -0.06, "B159": 0.15, "Cl160": -0.06}, "gap_eV": {"r²SCAN+rVV10": 1.14, "HSE06-D3(BJ)": 1.54}, "dipole_e_Å": -1.09}, {"state": "the saddle", "is": "a saddle", "energy_eV": -0.2, "lengths_Å": {"B159–Si12": 2.81, "Cl160–Si11": 3.68, "B159–Cl160": 1.77}, "angles_deg": {"Cl160–B159–Si12": 95, "B159–Cl160–Si11": 81}, "bonded_neighbours_Å": {"Si11": "Si12 2.32, Si27 2.32, Si23 2.32", "Si12": "Si11 2.32, Si28 2.38, Si24 2.39", "B159": "Cl161 1.75, Cl162 1.76, Cl160 1.77", "Cl160": "B159 1.77"}, "hirshfeld_charges_e": {"Si11": 0.12, "Si12": -0.04, "B159": 0.11, "Cl160": -0.07}, "gap_eV": {"r²SCAN+rVV10": 1.05, "HSE06-D3(BJ)": 1.47}, "dipole_e_Å": -1.23}, {"state": "the path's end", "is": "a minimum", "energy_eV": -2.28, "lengths_Å": {"B159–Si12": 2.02, "Cl160–Si11": 2.06, "B159–Cl160": 3.88}, "bonded_neighbours_Å": {"Si11": "Cl160 2.06, Si27 2.35, Si23 2.35, Si12 2.42", "Si12": "B159 2.02, Si24 2.37, Si28 2.38, Si11 2.42", "B159": "Cl161 1.73, Cl162 1.74, Si12 2.02", "Cl160": "Si11 2.06"}, "hirshfeld_charges_e": {"Si11": 0.1, "Si12": 0.02, "B159": 0.07, "Cl160": -0.09}, "gap_eV": {"r²SCAN+rVV10": 1.84, "HSE06-D3(BJ)": 2.29}, "dipole_e_Å": -1.09}]}, "structures": {"about": "Positions in Å of the reacting groups and the atoms that hold them, with the vacuum along +z. The slab is periodic in its plane, so two bonded atoms may be printed a cell apart. The minima and saddles are r²SCAN+rVV10's.", "the path's start": "Si11 8.76 7.69 14.55; Si12 10.97 7.69 15.21; Si23 7.78 5.73 13.77; Si24 11.42 5.82 13.81; Si27 7.79 9.65 13.76; Si28 11.42 9.55 13.79; B159 10.44 7.64 18.93; Cl160 9.36 6.29 18.71; Cl161 12.16 7.38 19.04; Cl162 9.79 9.25 19.05", "the saddle": "Si11 8.73 7.69 14.55; Si12 10.95 7.70 15.22; Si23 7.77 5.72 13.78; Si24 11.43 5.82 13.83; Si27 7.78 9.66 13.78; Si28 11.44 9.57 13.82; B159 10.44 7.59 17.98; Cl160 9.32 6.23 17.87; Cl161 12.08 7.31 18.55; Cl162 9.73 9.19 18.13", "the path's end": "Si11 8.36 7.69 14.95; Si12 10.78 7.68 15.06; Si23 7.78 5.76 13.73; Si24 11.43 5.78 13.82; Si27 7.78 9.62 13.75; Si28 11.42 9.59 13.80; B159 11.34 7.70 17.01; Cl160 7.46 7.63 16.81; Cl161 12.65 6.71 17.54; Cl162 10.47 8.68 18.15"}, "notes_on_the_results": {"doubts": ["One of the potential's lowest adsorbed complexes reacted as DFT relaxed it, by this step or another, so there may be a way with no barrier, or a deeper well before the saddle."]}, "run_times": ["relaxations with the learned potential PET-MAD and D3(BJ) (158 atoms): 81 s on 8 vCPUs (AMD EPYC).", "search for the step's paths with the learned potential PET-MAD and D3(BJ) (162 atoms): 9,765 s on 16 vCPUs (AMD EPYC).", "single points of a molecule or a capped cluster in HSE06-D3(BJ), ωB97M-V, r²SCAN+rVV10, in a triple-zeta basis, in PySCF, 2 runs (4 to 21 atoms): 35 to 257 s each on 8 vCPUs (AMD EPYC, Intel Xeon).", "single points of a molecule or a capped cluster in HSE06-D3(BJ), ωB97M-V, r²SCAN+rVV10, in a triple-zeta basis, in PySCF, 3 runs (25 atoms): 319 to 381 s each on 16 vCPUs (AMD EPYC)."]}